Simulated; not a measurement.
{"formula": "Sr2AuBi", "space_group": "Fm-3m", "property": "refractive index and optical absorption", "method": {"name": "r²SCAN with spin–orbit coupling, by independent particles, with the shift that would give HSE06's gap without the coupling, and without excitons, local fields or phonons", "program": "dft", "known_error": "In our tests it missed 15 measured gaps of compounds of Tl, Pb or Bi by 0.4 eV on average, mostly too low, and eight refractive indices were 4% too high."}, "notes": ["Each transition is smeared by 0.1 eV, which limits how well an onset is placed.", "The remaining notes are on the crystal's structure and ground state.", "Without spin–orbit coupling, the gap in r²SCAN+rVV10 of a compound of Pb, Bi or Po can be far wider than the real one, as it is in PbTe and Bi₂Te₃.", "With spin–orbit coupling a gap in r²SCAN+rVV10 is usually too narrow, so it needn't be nearer the real one than the gap without."], "caution": "Some of these results are doubtful; see the notes after them.", "structure": {"cell": {"a": 7.91}, "sites": [["Sr", "8c", 0.25, 0.25, 0.25], ["Au", "4a", 0, 0, 0], ["Bi", "4b", 0.5, 0.5, 0.5]], "relaxed_in": "r²SCAN+rVV10", "starting_structure": "a calculated one from the Materials Project"}, "values": {"refractive_index_at_long_wavelengths": 5.47, "electronic_permittivity": 30.0, "refractive_index_at_589_nm": 2.8, "abbe_number": null, "onset_of_direct_absorption_at_1_per_μm_eV": 0.39, "onset_above_band_gap_eV": 0.07, "onset_of_direct_absorption_at_10_per_μm_eV": 0.76, "direct_absorption_at_589_nm_per_μm": 65, "efficiency_of_an_ideal_solar_cell_0.5_μm_thick_by_direct_absorption_percent": 6.0}, "ground_state": {"method": "r²SCAN+rVV10", "program": "dft", "energy_above_hull_meV_per_atom": 39, "magnetic_order": "none"}, "notes_on_the_results": {"notes": ["Every transition is moved down by 0.12 eV, which without the coupling would make the least direct gap 0.67 eV, as in HSE06. The coupling narrows r²SCAN's least direct gap by 0.35 eV, to 0.44 eV, which the shift makes 0.32 eV. The band gap is taken as 0.32 eV too, since the change in r²SCAN's would leave the one in HSE06 at 0.45 eV, above that direct gap.", "Up to 7 eV, the mean ε₂, smoothed by 0.1 eV, has peaks of 45 at 1.0 eV and 6.2 at 5.4 eV.", "Light of 589 nm lies above the direct gap, so the index there is the real part of a complex one, which we haven't tested and which can change fast with the wavelength. The index doesn't rise from 656 nm to 486, where it is 3.33 and 2.08, so it has no Abbe number.", "Sunlight (AM1.5G) offers 68.6 mA/cm² above the band gap of 0.32 eV, of which a film 500 nm thick on a mirror, with no reflection at its front, absorbs 67.4. With only the radiative loss of a perfect absorber with that gap, a film's efficiency would be 6.0%.", "Without the coupling, by the same functional and shift, absorption would reach 1 per μm at 0.80 eV, which is 0.15 eV above its band gap of 0.65 eV; at 589 nm the absorption would be 64 per μm and the index 3.87; a film's efficiency would be 19.2%."]}, "run_times": {"this_property": ["r²SCAN single point, 2 runs (4 atoms): 2 s (7×7×7 k-mesh) and 3 s (4×4×4 k-mesh) on 4 vCPUs (Intel Xeon 6975P-C).", "r²SCAN single point with band energies, 5 runs (4 atoms, 6×6×6 k-mesh): from 4 s (bands at 32 k-points) to 7 s (bands at 30 k-points) on 4 vCPUs (Intel Xeon), summing to 28 s.", "HSE06 single point with band energies (4 atoms, 5×5×5 k-mesh, bands at 4 k-points): 9 s on 16 vCPUs (AMD EPYC).", "r²SCAN+SOC single point with band energies (4 atoms, 5×5×5 k-mesh, with a search for the band edges over many further k-points): 8 s on 16 vCPUs (AMD EPYC).", "r²SCAN+SOC ground state and band symmetries (4 atoms, 6×6×6 k-mesh): 11 s on 16 vCPUs (AMD EPYC).", "r²SCAN+SOC single point with independent-particle optics (4 atoms, 6×6×6 k-mesh, 30×30×30 k-mesh for the optics, 66 empty bands): 8.0 min on 16 vCPUs (AMD EPYC).", "r²SCAN single point with independent-particle optics (4 atoms, 6×6×6 k-mesh, 30×30×30 k-mesh for the optics, 33 empty bands): 44 s on 16 vCPUs (AMD EPYC).", "r²SCAN single point with independent-particle optics (4 atoms, 7×7×7 k-mesh, 33 empty bands, k·p interpolation between the k-points): 2.7 min on 4 vCPUs (AMD EPYC).", "Together these used 2.7 vCPU-hours."]}}